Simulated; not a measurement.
{"step": "Ru(tmm)(CO)3* + O* → Ru(tmm)(CO)2* + CO2*", "covered_by": "O*, 8 in the cell, or 5.0 a nm²", "abbreviations": {"tmm": "trimethylenemethane, C4H6"}, "face": "Ru(0001)", "about": "Part of a network of reactions for the thermal atomic layer deposition of Ru on itself. The slab was cut from the crystal at rev-vdW-DF2's lattice (a = 2.711, c = 4.276 Å), and is 6.4 Å thick, with its lowest 50% of atoms held. In rev-vdW-DF2's tests of this slab with Cl, CO and an adatom, a finer k-mesh than the energies' moved an energy of adsorption by up to 0.01 eV (0.5%), a wider cell (where the site was the same) by 0.01 eV (0.6%), and more held layers by 0.07 eV (3.3%), where the percentages are of those energies' mean size.", "method": "Plane-wave PAW DFT in our DFT code. rev-vdW-DF2 made the structures and vibrations, from starts that learned potentials proposed, and r²SCAN+rVV10, optB88-vdW and RPBE are single points on those structures. optB88-vdW is close kin to rev-vdW-DF2, so their agreement shows little. RPBE has no dispersion, so it binds large fragments too weakly, to the slab and to each other. A star marks what is adsorbed. Energies are electronic, with no zero-point energy unless they say so. PET-MAD ran with D3 dispersion. The slab is Ru100, with its lowest 50 atoms held, in a cell of 1.59 nm² by 25 Å, with a dipole correction. Its k-mesh is 2×2 shifted for structures and 3×3 shifted for energies, which are extrapolated from a Gaussian smearing of 0.2 eV. Each energy had a search for lower electronic states. rev-vdW-DF2's also tested for a magnet, and the other methods have spin only where it found one. In a bond or a structure the slab's atoms are marked (s) and the layer's (l), and z is from the slab's highest atom under the layer alone. Atoms count as bonded within 1.22 times the sum of their covalent radii plus 0.1 Å, and hollows of different stacking aren't told apart. Wavenumbers are with the slab held still, so by the reduced mass the stretch of a bond to one of its atoms is too low, by up to about half where that atom is much the lighter. The layer is held still too, so the stretch of a heavy atom's bond to one of its light atoms can be several times too low. The layer's copies are spectators, and whatever the equation names is added to them. Every structure has that same count, which stay whole on the slab but are arranged anew, and its energy is taken against the layer alone, as its own search arranged it, which needn't be the lowest way. What is added can squeeze the spectators into the rest of a small cell, which can cost more than on a wide face at this coverage. Only a metal atom that is added, bare or in a complex, may bond to spectators, and not if one of its ligands is their like. Any other bond to one counts as another species, and so as another step. Whether such a layer would form, or last at a process's temperature, isn't tested here. Each reactant and product is at its lowest found, in a cell of its own with the whole layer. But Ru(tmm)(CO)3* was sought by landing the free molecule, so a lower form may lie behind a barrier. A path may pass through such a form, and the values still count from the given one.", "the_layer_alone_in_rev-vdW-DF2": {"copies_by_their_bonds": {"O to 3 Ru": 8}}, "search": "The learned potential PET-MAD began 18 scans and 40 guesses with the bonds half made, tried tops in 64 further arrangements of the spectators, and refined the lowest. DFT tried 3 of its lowest paths, and a lower one may exist. Moves between sites, of the spectators too, are taken to be faster than the step.", "known_errors": ["Against 15 barriers of small molecules on Ru, Rh, Ir and NiAl, derived from measurements (three are those of functionals that match molecular beams, one of them RPBE), the mean absolute error was 0.41 eV (46% of the mean size) in rev-vdW-DF2, 0.50 (55%) in r²SCAN+rVV10, 0.35 (39%) in optB88-vdW and 0.16 (18%) in RPBE. On average rev-vdW-DF2 put the 7 from the gas 0.56 eV (77%) too low, the 5 splittings on the surface 0.29 eV (31%) too low and the 3 recombinations 0.28 eV (22%) too high. In rev-vdW-DF2, 29 differences between them of over 0.2 eV (0.87 on average) were 58% off, and 86% had the right sign. So rev-vdW-DF2 missed our pass mark (0.2 eV and 25%, with differences under 50% off and 85% right in sign). RPBE met it. Trends between faces are barely tested. No measured case had a halogen, a precursor or a large ligand, or was on Mo or a silicide.", "In all 26 whole reactions that were checked against tabulated enthalpies (of metal halides, carbonyls and RuO₄), all four methods put the way from the gaseous precursor to the film too far uphill, by a mean 1.6 to 1.9 eV a molecule (47% to 57% of the mean size). Their spread doesn't show this error, and how it's shared among the steps is unknown.", "That check is of clean faces. Among spectators only two values were checked, water's binding among O on Ru and CO's barrier to burning among O on Rh (with 0.44 of a layer, against the measured 0.5), and the mean absolute error was 0.18 eV (20% of the mean size) in rev-vdW-DF2, 0.33 (37%) in r²SCAN+rVV10, 0.18 (21%) in optB88-vdW and 0.27 (30%) in RPBE. These are too few for a pass.", "A lower arrangement may exist. A fragment that is no step's reactant has seldom had such a start.", "Of 161 random states and tops on covered faces, a search twice as long from another seed found one lower by over 0.1 eV for 29 (18%), by 1.12 eV at most, and only a higher one for 25. It found one for 1 of the 2 that had none.", "In 14 random cases with no spin in the narrower cells, VASP's r²SCAN+rVV10 gave the saddles' heights over their two ends within 0.008 eV of this program's on average (1.0% of their mean size), and 0.04 eV at worst."], "outcome": "The top is a saddle that was converged on DFT's forces, with a negative curvature along its mode. DFT relaxations from its two sides gave the structures before and after it. Those could stop at 0.05 eV/Å, so either may be a shelf and no true minimum.", "top_above_the_reactants_eV": {"covered": {"rev-vdW-DF2": 1.34, "r²SCAN+rVV10": 1.51, "optB88-vdW": 1.32, "RPBE": 1.33, "range": "0.19 eV, 14% of their mean size (0.19 eV without RPBE)"}}, "rates": {"about": "By transition-state theory, at kT/h over the highest in free energy of the top and the two sides, with no tunnelling, diffusion or count of equivalent paths. Where two fragments meet, a constant is per site, and is to be multiplied by both coverages. The adsorbate's atoms vibrate harmonically on a rigid slab, with imaginary modes and those under 50 cm⁻¹ raised to that, which understates the entropy of what is loosely bound. They leave out the layer's own vibrations and the entropy of its arrangements. The products apart have no energy here, so no rise to them is counted.", "°C": [200, 300, 400], "forward": {"rev-vdW-DF2_zero_point_change_to_the_top_eV": -0.01, "rev-vdW-DF2_prefactor_over_the_top_at_300_°C_per_s": "3.6e+12", "log10_rate_constant_per_s": {"rev-vdW-DF2": [-1.7, 0.8, 2.6], "r²SCAN+rVV10": [-3.5, -0.7, 1.3], "optB88-vdW": [-1.5, 1.0, 2.7], "RPBE": [-1.6, 0.9, 2.7], "range": [2.0, 1.7, 1.4], "range_without_RPBE": [2.0, 1.7, 1.4]}}}, "in_rev-vdW-DF2": {"apart": {"Ru(tmm)(CO)3*": "Ru to 3 Ru; C to 3 Ru; C to 1 Ru (×2)", "O*": "O to 3 Ru"}, "along_the_path": {"before": {"eV_against_the_top_on_the_structures_mesh": -1.25, "parting_Ru1–C16_Å": 2.47, "forming_C16–O18_Å": 3.02, "bonded": "Ru to 3 Ru; C to 3 Ru; H to 1 Ru; C to 2 Ru; O to 1 Ru; C to 1 Ru; O to 3 Ru"}, "top": {"eV_against_the_top_on_the_structures_mesh": 0.0, "parting_Ru1–C16_Å": 2.62, "forming_C16–O18_Å": 1.75, "bonded": "Ru to 3 Ru; C to 3 Ru; H to 1 Ru; C to 2 Ru; O to 1 Ru; C to 1 Ru; O to 2 Ru"}, "after": {"eV_against_the_top_on_the_structures_mesh": -0.22, "parting_Ru1–C16_Å": 3.0, "forming_C16–O18_Å": 1.38, "bonded": "Ru to 4 Ru; C to 3 Ru (×2); H to 1 Ru; O to 1 Ru; C to 1 Ru; O to 2 Ru"}}, "at_the_top": {"bonds_to_the_slab_Å": {"Ru1–Ru(s)": [2.61, 2.73, 2.95], "C2–Ru(s)": [2.21, 2.37, 2.4], "H3–Ru(s)": [1.98], "C14–Ru(s)": [2.06, 2.52], "O15–Ru(s)": [2.29], "C16–Ru(s)": [2.05], "O18–Ru(s)": [2.02, 2.09]}, "own_bonds_Å": {"C2–H3": 1.15, "C2–H4": 1.14, "Ru1–C5": 2.17, "C2–C5": 1.5, "Ru1–C6": 2.28, "C5–C6": 1.42, "Ru1–C9": 2.19, "C5–C9": 1.44, "Ru1–C12": 1.89, "C12–O13": 1.15, "Ru1–C14": 1.98, "C14–O15": 1.22, "C16–O17": 1.18, "C16–O18": 1.75}, "bader_charge_e": -1.16, "bader_charges_e": {"Ru1": 0.62, "C2": -0.28, "C5": -0.05, "C6": -0.11, "C9": -0.1, "C12": 0.97, "O13": -1.09, "C14": 0.58, "O15": -1.09, "C16": 0.98, "O17": -1.1, "O18": -0.78}, "work_function_eV": {"the_layer_alone": 5.69, "with_it": 5.47}, "wavenumbers_cm-1": "414i 54 61 77 99 122 134 149 162 185 197 206 246 274 279 320 333 362 392 396 400 427 432 456 464 471 489 542 605 631 657 759 808 836 909 948 969 999 1165 1200 1236 1308 1359 1452 1461 1567 1785 2004 2420 2504 3036 3042 3122 3137", "to_the_nearest_spectators_Å": ["H10–O(l) 2.47", "C16–O(l) 2.76", "H8–O(l) 2.79"]}}, "notes": ["Some of the clean face's values are from a cell of another width.", "The clean face's top is no saddle."], "doubts": ["Some of these results are doubtful; see the notes after them."], "notes_on_the_results": {"doubts": ["In rev-vdW-DF2 1 of 5 starts of Ru(tmm)(CO)3* on the clean face didn't stay as they were. The lowest of those became Ru(tmm)(CO)2* + CO*, 0.20 eV below the given state, which may be short-lived."]}, "run_times": ["a search for a fragment's layers with the learned potential PET-MAD (137 atoms): 3,325 s on 16 vCPUs (AMD EPYC).", "anneals by molecular dynamics, and relaxations with a learned potential, and not DFT (108 atoms): 91 s on one shared H100.", "relaxations with a learned potential, and not DFT (108 atoms): 1 s on one shared H100.", "rev-vdW-DF2 relaxation of a slab in our DFT code, 4 runs (108 atoms): 76 to 169 s each on 16 vCPUs (AMD EPYC).", "rev-vdW-DF2 single point on a slab in our DFT code, with a search for lower electronic states, 4 runs (108 to 126 atoms): 48 to 991 s each on 16 vCPUs (AMD EPYC).", "a search for a fragment's poses with the learned potential PET-MAD (117 atoms): 906 s on 16 vCPUs (AMD EPYC).", "a search for a step's saddles with the learned potential PET-MAD, 3 runs (118 to 126 atoms): 2,245 to 5,293 s each on 16 vCPUs (AMD EPYC).", "a search for a fragment's poses among spectators with the learned potential PET-MAD (125 atoms): 1,151 s on 16 vCPUs (AMD EPYC).", "rev-vdW-DF2 search for a saddle and its ends in our DFT code, with the learned potential PET-MAD choosing the steps, 3 runs (126 atoms): 662 to 2,654 s each on 16 vCPUs (AMD EPYC).", "r²SCAN+rVV10 single point on a slab in our DFT code, with a search for lower electronic states, 2 runs (108 to 126 atoms): 403 to 603 s each on 16 vCPUs (AMD EPYC).", "optB88-vdW single point on a slab in our DFT code, with a search for lower electronic states, 2 runs (108 to 126 atoms): 111 to 148 s each on 16 vCPUs (AMD EPYC).", "RPBE single point on a slab in our DFT code, with a search for lower electronic states, 2 runs (108 to 126 atoms): 74 to 173 s each on 16 vCPUs (AMD EPYC).", "rev-vdW-DF2 force constants of an adsorbate by finite differences in our DFT code, 3 runs (126 atoms): 1,534 to 2,200 s each on 16 vCPUs (AMD EPYC)."]}